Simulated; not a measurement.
{"formula": "YMg6Ag6", "space_group": "Immm", "property": "optical response and colour of a metal", "method": {"name": "r²SCAN", "program": "dft", "known_error": "In our tests on 21 metals, its reflectance near 633 nm missed the measured one by 4 percentage points in the median, but by 19 to 28 in copper, TiN and AuAl₂, and in an earlier test by 38 in VN."}, "notes": ["The spectrum is that of independent particles, without local fields or spin–orbit coupling. The free electrons' damping isn't calculated, but taken as 0.1 eV. The transitions between bands are smeared by 0.1 eV, and their lifetimes, which would smooth peaks and dips, are left out.", "A reflectance is a flat surface's at normal incidence, and the colour is that of its mirror reflection in daylight. They and ε are means over polarisations. The film is free-standing and has that mean ε, and the sunlight is AM1.5G. The sphere is far smaller than the wavelength, and a value for a range is a mean over photon energy.", "r²SCAN puts the filled d bands of Ag too high, so any transitions from them begin too low, in a true metal by some tenths of an eV.", "The lowest plasmon is taken as the first energy at which ε₁ rises through zero with an ε₂ under 2, or under 5 if that zero is sharp. The strongest peak of energy loss can lie far higher. Over 8 eV ε₁ often grazes zero, so the plasmon can be many eV wide, and another zero could have counted. Its energy hasn't been tested against measurement."], "values": {"unscreened_plasma_energy_of_free_electrons_eV": 4.75, "least_unscreened_plasma_energy_over_polarisations_eV": 4.56, "polarisation_of_plasmon_and_onset": "none, as they are those of the mean ε", "lowest_plasmon_eV": 8.85, "interband_onset_eV": null, "reflectance_percent": {"450 nm": 61, "550 nm": 72, "633 nm": 81, "650 nm": 82}, "permittivity_at_633_nm": {"ε1": -15, "ε2": 7.4}, "interband_ε2": {"0.5 eV": 153, "0.75 eV": 74, "1 eV": 34, "1.25 eV": 18, "1.5 eV": 12, "2 eV": 6.9, "3 eV": 6.7, "5 eV": 3.8}, "plasmonic_quality_−ε1/ε2_at_633_nm": 2.0, "colour_CIELAB": {"L*": 89, "a*": 1, "b*": 10, "C*": 11}, "sunlight_absorbed_by_an_opaque_piece_percent": 21, "daylight_through_a_10_nm_film_percent": 42, "width_of_hyperbolic_range_eV": 0.0, "absorption_of_a_small_sphere_in_water_um2_per_um3": {"400 to 700 nm": 27, "700 to 1350 nm": 2.2}, "mean_interband_ε2_from_800_to_2500_nm": 48}, "structure": {"cell": {"a": 5.568, "b": 9.478, "c": 9.79}, "sites": [["Y", "2a", 0, 0, 0], ["Mg", "4g", 0, 0.3419, 0], ["Mg", "4i", 0, 0, 0.3468], ["Mg", "4j", 0.5, 0, 0.1932], ["Ag", "4h", 0, 0.2776, 0.5], ["Ag", "8k", 0.25, 0.25, 0.25]], "relaxed_in": "r²SCAN", "starting_structure": "a calculated one from the Alexandria database"}, "ground_state": {"method": "r²SCAN", "program": "dft", "energy_above_hull_meV_per_atom": 60, "magnetic_order": "none"}, "notes_on_the_results": {"notes": ["The free electrons' plasma energy is 4.75 eV (5.0 along a, 4.7 along b and 4.6 along c). With the transitions between bands, the lowest plasmon lies at 8.85 eV, where the mean ε₁ rises through zero and ε₂, with the free electrons' part, is 1.1.", "The mean ε₂ of the transitions between bands is already over 1 at 0.3 eV, the lowest energy that is looked at, so no onset is given. A clear window, in which it stays under 1 just above the plasmon, is looked for only where the plasmon lies under 5 eV.", "At 633 nm, depending on the polarisation, it reflects 82% along a, 83% along b and 76% along c, a contrast of 7 points.", "The absorption of a small sphere of it in water has no strong, clear peak between 0.5 and 5 eV, but rises to 134 μm² per μm³ by 5 eV. The sphere's plasmon needs ε₁ near −3.5 and a small ε₂."]}, "run_times": {"this_property": ["r²SCAN single point with independent-particle optics (13 atoms, 256 k-points, 128-point k-mesh for the optics, 175 bands, k·p interpolation between the k-points): 2.8 min on 4 vCPUs (Intel Xeon)."]}}